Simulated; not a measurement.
{"formula": "Pb", "space_group": "Fm-3m", "property": "relaxed structure and ground state", "method": {"name": "BLYP", "program": "dft", "in_general": "The crystal is relaxed with density functional theory in a plane-wave PAW code, using BLYP, a GGA functional, with spin. DFT starts from a learned potential's guess (PET-MAD or PET-OMat) where that lies near the starting structure, and from the starting structure too where the guess goes far. A few collinear magnetic orders are tried wherever a moment survives, and the relaxation keeps the starting symmetry unless such an order lowers it. All this is at 0 K, for perfectly ordered crystals, without zero-point energy, spin–orbit coupling, a Hubbard U or long-range dispersion forces."}, "values": {"volume_Å3_per_atom": 34.87, "density_g_per_cm3": 9.87, "formation_energy_eV_per_atom": 0.0, "band_gap_eV": 0.0, "magnetic_order": "none"}, "structure": {"cell": {"a": 5.186}, "sites": [["Pb", "4a", 0, 0, 0]], "relaxed_in": "BLYP", "starting_structure": "a measured one from the Crystallography Open Database", "before_relaxation": {"space_group": "Fm-3m", "cell": {"a": 4.95}, "sites": [["Pb", "4a", 0, 0, 0]]}}, "measured": ["Measured at an unlisted temperature: a = 4.950 Å (Bouad et al., Journal of Solid State Chemistry 173, 189, 2003; COD 1531228). The relaxed volume is 15.0% larger."], "notes_on_the_results": {"notes": ["Relaxed Pb: space group Fm-3m, 1 atom in the primitive cell, 34.87 Å³ per atom, 9.87 g/cm³", "Neighbours: Pb has 12 Pb at 3.67 Å [cuboctahedron].", "Formation energy: 0.000 eV per atom, from fcc Pb (space group Fm-3m).", "Magnetism: no moments survive from a start with parallel spins.", "Band gap (BLYP): none, so it is a metal. The density of states at the Fermi level, averaged over about 0.1 eV, is 0.58 per eV per atom."]}, "run_times": {"this_calculation": ["BLYP single point (1 atom, 7×7×7 k-mesh, spin-polarised): 2 s on 4 vCPUs (AMD EPYC).", "BLYP relaxation, 2 runs (1 atom): 5 s (18×18×18 k-mesh, 4 steps) and 6 s (14×14×14 k-mesh, 7 steps) on 4 vCPUs (AMD EPYC).", "BLYP single point with band energies (1 atom, 11×11×11 k-mesh, bands at 199 k-points): 2 s on 4 vCPUs (Intel Xeon).", "Together these used 60 vCPU-seconds."]}}